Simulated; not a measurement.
{"formula": "Mo", "space_group": "Im-3m", "property": "sound speeds, the Debye temperature, and rough estimates of the thermal conductivity", "method": {"name": "Christoffel's equation for sound, starting from the crystal as relaxed in vdW-DF3-opt2", "program": "VASP 6.6.1", "run_in": "vdW-DF3-opt2", "by_quantity": ["Debye temperature, longitudinal speed of sound, transverse speed of sound: vdW-DF3-opt2, from the elastic constants"], "in_general": "The elastic constants, from strained cells in the ground state's own method, give the speeds and the Debye temperature. Cahill's model gives the conductivity of a glass, and Slack's formula a rough one for the crystal, with no scattering calculated and the anharmonicity guessed from Poisson's ratio. In our test on 51 measured crystals, with r²SCAN's elastic constants, Slack's was typically off by a factor of 2.6, either way. The ground state's own program gives the stresses. Our own scripts fit the elastic constants to them, and apply the published formulas."}, "structure": {"cell": {"a": 3.145}, "sites": [["Mo", "2a", 0, 0, 0]], "relaxed_in": "vdW-DF3-opt2", "starting_structure": "a measured one from the Crystallography Open Database"}, "values": {"longitudinal_sound_speed_of_a_polycrystal_in_km/s": 6.52, "shear_sound_speed_of_a_polycrystal_in_km/s": 3.45, "Debye_mean_of_the_sound_speeds_in_km/s": 3.85, "highest_sound_speed_in_any_direction_in_km/s": 6.85, "lowest_sound_speed_in_any_direction_in_km/s": 3.18, "acoustic_impedance_of_a_polycrystal_in_MRayl": 66.8, "Debye_temperature_from_the_elastic_constants_in_K": 459, "least_lattice_thermal_conductivity_at_300_K_by_Cahill's_model_in_W/(m_K)": 1.02, "lattice_thermal_conductivity_at_300_K_by_Slack's_formula_in_W/(m_K)": null}, "notes_on_the_results": {"notes": ["Sound, from the elastic constants by VASP's vdW-DF3-opt2: in a polycrystal 6.52 km/s lengthwise and 3.45 in shear, from a bulk modulus of 273 GPa, a shear modulus of 122 GPa and a density of 10.24 g/cm³. Its acoustic impedance is 66.8 MRayl.", "The three waves' speeds in km/s are 6.85, 3.18 and 3.18 along a. Over all directions they range from 3.18 to 6.85.", "Debye temperature: 459 K, from a mean speed of 3.85 km/s, which is over the single crystal's directions and weights the slowest waves most.", "Cahill's model gives 1.02 W/(m K) at 300 K for the conductivity that its lattice would have as a glass, which is roughly the least that it could have.", "In vdW-DF3-opt2 it is a metal, whose electrons carry and scatter heat, so Slack's estimate is left out."]}, "run_times": {"this_calculation": ["The learned potential PET-OMat, finite-difference Hessian to precondition DFT's relaxation, 2 runs (1 atom): 1 s each on 4 vCPUs (Intel Xeon).", "VASP, vdW-DF3-opt2 relaxation in a fixed cell for the elastic constants, 2 runs (1 atom, 30×30×30 k-mesh, 1 step): 87 s to 1.8 min each on 16 vCPUs.", "Together these used 53 vCPU-minutes."]}}